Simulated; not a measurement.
{"formula": "CaVB4", "space_group": "P6/mmm", "property": "electric field gradients and quadrupole couplings", "method": {"name": "r²SCAN", "program": "dft", "known_error": "In our tests on 74 crystals, none a known magnet or with a U, 83 quadrupole couplings lay typically 10% from the measured ones, but small ones can be far off, and in four salts with nearly degenerate d orbitals Fe's Mössbauer splittings were mostly 1.6 to 3 times too large."}, "notes": ["The gradients are for atoms at rest. Vzz is the tensor's principal value of largest size. A coupling is the size of eQVzz/h, for the isotope's tabulated quadrupole moment Q (Stone, IAEA, INDC(NDS)-0833, 2021).", "The gradients are those of the magnetic state, whose order, uneven filling of the orbitals or slight distortion can give a site a gradient or an asymmetry that the structure's symmetry forbids. Where it makes a site's atoms differ, the largest is given. An NQR line leaves out the hyperfine field of that order, which would split it."], "caution": "Some of these results are doubtful; see the notes after them.", "values": {"sites": {"Ca": {"Vzz_1e21_V_per_m2": -3.18, "asymmetry": 0.01, "isotope": "43Ca", "quadrupole_coupling_size_MHz": 3.14, "highest_NQR_line_MHz": 0.673}, "V": {"Vzz_1e21_V_per_m2": -0.92, "asymmetry": 0.16, "isotope": "51V", "quadrupole_coupling_size_MHz": 1.16, "highest_NQR_line_MHz": 0.247}, "B": {"Vzz_1e21_V_per_m2": 0.5, "asymmetry": 0.01, "Vzz_axis": "along c", "isotope": "11B", "quadrupole_coupling_size_MHz": 0.492, "highest_NQR_line_MHz": 0.246}}}, "structure": {"cell": {"a": 3.04, "c": 7.225}, "sites": [["Ca", "1a", 0, 0, 0], ["V", "1b", 0, 0, 0.5], ["B", "4h", "1/3", "2/3", 0.2899]], "relaxed_in": "r²SCAN", "starting_structure": "a calculated one from the Open Quantum Materials Database"}, "ground_state": {"method": "r²SCAN", "program": "dft", "energy_above_hull_meV_per_atom": 81, "magnetic_order": "antiferromagnetic", "kind_of_order_is_decided_in_this_method": false}, "notes_on_the_results": {"notes": ["By Löwdin's projections, B's p orbital along the axis of Vzz holds 0.89 electrons, and the two across it 0.86 each on average. These counts move charge from anions to cations, so they compare only between sites with like neighbours, and to about 0.03 electron. In our tests an imbalance of under 0.2 electron followed the gradient poorly.", "At Ca and V, a coarser mesh of k-points may change the gradient by up to a quarter, or by 0.04 × 10²¹ V/m² where it is small.", "The remaining notes are on the crystal's structure and ground state.", "The magnetic order is undecided, since the lowest states are too close to rank with confidence. Only some starts reach its moments, and DFT often gives such a metal moments that the real one lacks, so this one's may not be real."]}, "run_times": {"this_property": ["r²SCAN single point with electric field gradients, 2 runs (12 atoms, spin-polarised): 21 s (770 k-points) and 33 s (1,620 k-points) on 16 vCPUs (AMD EPYC).", "r²SCAN single point (12 atoms, 896 k-points, spin-polarised): 29 s on 16 vCPUs (AMD EPYC).", "Together these used 22 vCPU-minutes."]}}